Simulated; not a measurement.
{"formula": "EuMg2Sb2", "space_group": "P-3m1", "property": "a calculation that gave no result", "of": "relaxed structure and ground state", "method": {"name": "rev-vdW-DF2", "program": "VASP 6.6.1", "in_general": "The crystal is relaxed with density functional theory in VASP, a plane-wave PAW code, using rev-vdW-DF2, a nonlocal van der Waals functional, with spin. DFT starts from a learned potential's guess (PET-MAD or PET-OMat) where that lies near the starting structure, and from the starting structure too where the guess goes far. A few collinear magnetic orders are tried wherever a moment survives, and the relaxation keeps the starting symmetry unless such an order lowers it. All this is at 0 K, for perfectly ordered crystals, without zero-point energy, spin–orbit coupling or a Hubbard U. VASP gives the energies, forces and stresses, and our own optimiser moves the atoms and the cell, with the stress corrected for the finite cutoff."}, "notes": ["Its times may leave out other runs that it had begun."], "structure": {"relaxed_in": null, "starting_structure": "a measured one from the Crystallography Open Database", "before_relaxation": {"space_group": "P-3m1", "cell": {"a": 4.695, "c": 7.724}, "sites": [["Eu", "1a", 0, 0, 0], ["Mg", "2d", "1/3", "2/3", 0.3692], ["Sb", "2d", "1/3", "2/3", 0.7471]]}}, "notes_on_the_results": {"notes": ["The electrons did not reach self-consistency."]}, "run_times": {"this_calculation": ["VASP, rev-vdW-DF2 single point, 10 runs (spin-polarised): from 3.3 min (5 atoms, 36 k-points, light settings) to 18 min (10 atoms, 225 k-points) on 16 vCPUs, summing to 93 min.", "VASP, rev-vdW-DF2 single point (20 atoms, 96 k-points, spin-polarised, light settings): 25 min on 32 vCPUs (AMD EPYC).", "The learned potential PET-OMat, finite-difference Hessian to precondition DFT's relaxation (5 atoms): 8 s on 4 vCPUs (AMD EPYC).", "VASP, rev-vdW-DF2 relaxation (5 atoms, 196 k-points, spin-polarised, 3 steps): 14 min on 16 vCPUs (AMD EPYC).", "VASP, rev-vdW-DF2 single point with band energies, with its SCF unconverged, 2 runs (5 atoms, 450 k-points, spin-polarised): 22 to 40 min each on 16 vCPUs.", "VASP, check of an input that wasn't run, unfinished: 2 s on 16 vCPUs (AMD EPYC).", "Together these used 59 vCPU-hours."]}}